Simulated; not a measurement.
{"fragment": "CO", "formula": "CO", "face": "Ru(0001)", "about": "Part of a network of reactions for the thermal atomic layer deposition of Ru on itself. The slab was cut from the crystal at rev-vdW-DF2's lattice (a = 2.711, c = 4.276 Å), and is 6.4 Å thick, with its lowest 50% of atoms held. In rev-vdW-DF2's tests of this slab with Cl, CO and an adatom, a finer k-mesh than the energies' moved an energy of adsorption by up to 0.01 eV (0.5%), a wider cell (where the site was the same) by 0.01 eV (0.6%), and more held layers by 0.07 eV (3.3%), where the percentages are of those energies' mean size.", "method": "Plane-wave PAW DFT. rev-vdW-DF2 made the structures and vibrations, from starts that learned potentials proposed, and r²SCAN+rVV10, optB88-vdW and RPBE are single points on those structures. optB88-vdW is close kin to rev-vdW-DF2, so their agreement shows little, and RPBE has no dispersion, so it binds large fragments too weakly. A star marks what is adsorbed. Each fragment is alone in its cell on a clean face, where a film that grows is crowded and rough. Energies are electronic, with no zero-point energy unless they say so. The slab is Ru64, with its lowest 32 atoms held, in a cell of 1.02 nm² by 22.5 Å, with a dipole correction. Its k-mesh is 2×2 shifted for structures and 3×3 shifted for energies, which are extrapolated from a Gaussian smearing of 0.2 eV. Each energy had a search for lower electronic states. rev-vdW-DF2's also tested for a magnet, and the other methods have spin only where it found one. Free molecules and solids were relaxed in rev-vdW-DF2 too, in cells and meshes of their own, and each method has one cutoff for them and the slab. Atoms count as bonded within 1.22 times the sum of their covalent radii plus 0.1 Å, and hollows of different stacking aren't told apart. Wavenumbers are with the slab held still, so by the reduced mass the stretch of a bond to one of its atoms is too low, by up to about half where that atom is much the lighter.", "search": "The learned potential PET-MAD relaxed 40 starts, which were made by docking it at random sites. It then tried 16 changes to the lowest. Another learned potential relaxed 48 more starts. DFT relaxed 4 of the proposed structures.", "known_errors": ["Against 9 binding energies of H, O and small molecules on Ru, Rh and Ir, derived from measurements, the mean absolute error was 0.33 eV (29% of the mean size) in rev-vdW-DF2, 0.49 (43%) in r²SCAN+rVV10, 0.33 (29%) in optB88-vdW and 0.29 (25%) in RPBE. In rev-vdW-DF2, all of them were too strong. RPBE's error is mostly that of NH₃ and two alkanes, which it binds too weakly or not at all. In rev-vdW-DF2, 7 differences between them of over 0.2 eV (0.61 on average) were 25% off, and 100% had the right sign. So rev-vdW-DF2 missed our pass mark (0.2 eV and 25%, with differences under 50% off and 85% right in sign). Trends between faces are barely tested. No measured case had a halogen, a precursor or a large ligand, or was on Mo or a compound.", "A random 75 early fragments were searched again, about three times as hard and from another seed. In rev-vdW-DF2 that found a state over 0.1 eV lower (3% of a mean formation energy) in 6 of them, by at most 0.8 eV. The larger ones among them had had about 50 to 65 starts on PET-MAD, where later ones have 112."], "adsorption_energy_eV": {"reaction": "CO(g) → CO*", "rev-vdW-DF2": -2.03, "r²SCAN+rVV10": -2.22, "optB88-vdW": -1.99, "RPBE": -1.65, "range": "0.57 eV, 29% of their mean size (0.23 eV without RPBE)", "signs": "agree"}, "formation_energy_eV": {"reaction": "CH4(g) + H2O(g) → CO* + 3 H2(g)", "rev-vdW-DF2": 0.72, "r²SCAN+rVV10": 0.85, "optB88-vdW": 0.65, "RPBE": 1.07, "range": "0.42 eV, 51% of their mean size (0.20 eV without RPBE)", "signs": "agree"}, "desorption": {"about": "Whole, by detailed balance with an ideal gas, assuming that every collision sticks with no barrier, on 15 sites a nm². It may react sooner. The adsorbate's atoms vibrate harmonically on a rigid slab, with imaginary modes and those under 50 cm⁻¹ raised to that, which understates the entropy of what is loosely bound.", "°C": [200, 300, 400], "rev-vdW-DF2_zero_point_change_on_adsorbing_eV": 0.07, "free_energy_of_adsorption_at_10_Pa_eV": {"rev-vdW-DF2": [-0.89, -0.66, -0.44], "r²SCAN+rVV10": [-1.08, -0.85, -0.63], "optB88-vdW": [-0.85, -0.62, -0.4], "RPBE": [-0.51, -0.28, -0.06]}, "log10_rate_constant_per_s": {"rev-vdW-DF2": [-5.3, -1.7, 0.8], "r²SCAN+rVV10": [-7.3, -3.4, -0.6], "optB88-vdW": [-4.8, -1.3, 1.1], "RPBE": [-1.2, 1.7, 3.7], "range": [6.1, 5.1, 4.3], "range_without_RPBE": [2.5, 2.1, 1.7]}}, "in_rev-vdW-DF2": {"bonded": "C to 1 Ru", "bonds_to_the_slab_Å": {"C1–Ru(s)": [1.89]}, "own_bonds_Å": {"C1–O2": 1.16}, "bader_charge_e": -0.24, "bader_charges_e": {"C1": 0.86, "O2": -1.1}, "work_function_eV": {"clean": 5.3, "with_it": 5.49}, "d_band_centre_of_the_bonded_atoms_when_clean_eV": -1.46, "largest_move_of_a_slab_atom_Å": 0.12, "wavenumbers_cm-1": "48 49 404 406 427 1955", "poses_and_their_eV_above_it_on_the_structures_mesh": [["C to 1 Ru", 0.0], ["C to 3 Ru", 0.06], ["C to 3 Ru", 0.16]], "structure_Å": "C1 0.00 0.00 2.01; O2 0.01 0.00 3.17; Ru(s) -0.01 0.00 0.12"}, "run_times": ["a search for a fragment's poses with the learned potential PET-MAD (66 atoms): 100 s on 16 vCPUs (AMD EPYC).", "relaxations with a learned potential, and not DFT (66 atoms): 5 s on one shared H100.", "rev-vdW-DF2 relaxation of a slab, 5 runs (64 to 66 atoms): 29 to 60 s each on 16 vCPUs (AMD EPYC).", "rev-vdW-DF2 single point on a slab, with a search for lower electronic states, 4 runs (64 to 66 atoms): 16 to 310 s each on 16 vCPUs (AMD EPYC).", "r²SCAN+rVV10 single point on a slab, with a search for lower electronic states, 2 runs (64 to 66 atoms): 122 to 130 s each on 16 vCPUs (AMD EPYC).", "optB88-vdW single point on a slab, with a search for lower electronic states, 2 runs (64 to 66 atoms): 32 to 42 s each on 16 vCPUs (AMD EPYC).", "RPBE single point on a slab, with a search for lower electronic states, 2 runs (64 to 66 atoms): 24 to 34 s each on 16 vCPUs (AMD EPYC).", "rev-vdW-DF2 force constants of an adsorbate by finite differences in the DFT code (66 atoms): 154 s on 16 vCPUs (AMD EPYC)."]}